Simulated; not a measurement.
{"formula": "Ra2In2O5", "space_group": "Ima2", "property": "point defect", "of": {"defect": "In on Ra's site"}, "method": {"name": "DD-RSH-CAM supercell at one k-point, with the atoms held where r²SCAN left them after a search in PBEsol, and corrected for its size", "program": "VASP 6.6.1, with our DFT code for the band gap and the permittivities, and pydefect 0.10.1 for the correction", "known_error": "This sort of defect wasn't checked systematically, but donors' levels deeper than 0.1 eV were 0.4 eV from measured ones on average, and anion vacancies' 0.2 eV."}, "notes": ["Charges from +1 to −1 were calculated, in a supercell of 72 atoms whose images lie 9.5 Å apart. There, at one mean-value k-point, away from Γ, VASP relaxed eleven defect structures with PBEsol, and then, with r²SCAN, the best at each charge that the defect held. A relaxation stops, often at its first step in the second functional, once it is predicted to gain under 4 meV more in the first or 8 meV in the second, and that gain is counted. One that runs out of steps may have up to 50 meV left. The size correction (after Kumagai and Oba) uses a static permittivity of 13.5 to 16.4 by axis.", "VASP then ran DD-RSH-CAM on three of the defect's structures and on the perfect cell, with the atoms held. Those are the states that were stable in r²SCAN or might become so, and the hybrid hasn't tested any other charge. The valence-band top is the perfect cell's highest level, moved by r²SCAN's step from its k-point to the true top, and the gap of 2.8 eV is DD-RSH-CAM's by our DFT code. These values leave out spin–orbit coupling, which hardly changes the ground state's gap. DD-RSH-CAM's share of exact exchange falls from 100% at short range to 23% at long range, which is the inverse of the crystal's electronic permittivity, and is half way between at 0.4 Å.", "Only the nearest neighbours are listed, so longer bonds may be left out.", "The remaining notes are on the crystal's structure and ground state.", "Nearly all the compounds of Ra from which the hull is built are copies of like elements' compounds, so a missing competing phase is likelier than usual.", "The gap of an oxide of Zn, Cd, In or tetravalent Sn in r²SCAN is often half the real one."], "caution": "Some of these results are doubtful; see the notes after them.", "structure": {"cell": {"a": 16.945, "b": 6.203, "c": 6.092}, "sites": [["Ra", "8c", 0.1112, 0.0101, 0], ["In", "4a", 0, 0, 0.4961], ["In", "4b", 0.25, 0.5599, 0.0163], ["O", "4b", 0.25, 0.6521, 0.3433], ["O", "8c", 0.0064, 0.7459, 0.2497], ["O", "8c", 0.1366, 0.0491, 0.4784]], "relaxed_in": "r²SCAN", "starting_structure": "a guess, made by putting other elements into another crystal's structure, with its cell estimated from like compounds, by learned potentials and a fit to DFT's volumes"}, "values": {"host_band_gap_eV": 2.84, "stable_charges": [1, 0], "transition_levels": [{"charges": "+1/0", "above_valence_band_eV": 2.83, "below_conduction_band_eV": 0.01, "kind": "shallow donor"}]}, "ground_state": {"method": "r²SCAN", "program": "our DFT code", "energy_above_hull_meV_per_atom": 10, "magnetic_order": "none"}, "notes_on_the_results": {"notes": ["As the Fermi level rises through the gap, the defect's charge goes from +1 to 0. (+1/0) is shallow: no deeper state of its electron was found, and a hydrogen-like model with a calculated band mass of 0.23 free-electron masses binds it by roughly 0.015 eV. No negative state was found to be stable in the gap (though the crossing (+1/−1) lies only 0.31 eV inside the conduction band).", "Counting from the valence-band top, the study from r²SCAN's energies, in HSE06's gap of 1.9 eV, has (+1/0) shallow, about 0.015 eV from the conduction-band bottom by a hydrogen-like model.", "At a charge of +1, it has 6 O at 2.21 to 2.36 Å, where Ra had 8 O at 2.73 to 3.22 Å (of which 2 O are now 3.32 to 3.74 Å away), and lies 0.5 Å off the site, and one O atom has moved 0.9 Å towards the defect's site.", "At a charge of −1 the extra electrons spread widely from each of the search's usual starting structures that settled in PBEsol, whose conduction band lies too low. So four distorted starting structures were relaxed again at a k-point where that band lies 0.81 eV higher. The lowest structure that kept those electrons localised was relaxed in r²SCAN at the usual k-point, and kept them there too.", "A shallow level's depth isn't the hybrid's own, since the model takes its mass and permittivity from the study in r²SCAN. In our tests on nine oxides of Zn, Cd or main-group metals, DD-RSH-CAM's gap was always wider than the measured one, by 0.7 eV on average. So this gap may be too wide, and levels may lie nearer one edge or both than is given."]}, "run_times": {"this_property": ["Our DFT code, r²SCAN DFPT permittivity and Born charges with their ground state (18 atoms, 75 k-points, 192-point k-mesh for the field's response in a reduced basis): 15 min on 16 vCPUs (Intel Xeon).", "Our DFT code, RPA@r²SCAN dielectric matrix at one q-point with its ground state (18 atoms, 4 k-points, 1,336 empty bands, 150 eV screening cutoff): 83 s on 16 vCPUs (Intel Xeon).", "Our DFT code, DD-RSH-CAM single point (18 atoms, 32 k-points): 5.2 min on 16 vCPUs (Intel Xeon).", "Our DFT code, DD-RSH-CAM's screened stand-in single point with band energies (18 atoms, 32 k-points, bands at 1 k-point): 2.9 min on 32 vCPUs (Intel Xeon).", "Our DFT code, r²SCAN single point (18 atoms, 32 k-points): 44 s on 4 vCPUs (Intel Xeon).", "Our DFT code, HSE06 single point with band energies (18 atoms, 32 k-points, bands at 1 k-point): 2.8 min on 32 vCPUs (Intel Xeon).", "Our DFT code, r²SCAN single point with band energies (18 atoms, 64 k-points, bands at 4 k-points): 84 s on 4 vCPUs (Intel Xeon).", "Our DFT code, r²SCAN DFPT Γ-point phonons, permittivity and Born charges with their ground state (18 atoms, 75 k-points, 192-point k-mesh for the field's response in a reduced basis): 44 min on 16 vCPUs (Intel Xeon).", "pydefect, finite-size charge corrections, 13 runs: 2 to 3 s each on 4 vCPUs, summing to 35 s.", "Its runs, timed or not, include those on the perfect crystal, and the semilocal search for the defect's structures."]}}